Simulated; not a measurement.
{"step": "Ru(C2H5)* → Ru* + C2H5*", "face": "Ru(0001)", "about": "Part of a network of reactions for the thermal atomic layer deposition of Ru on itself. The slab was cut from the crystal at rev-vdW-DF2's lattice (a = 2.711, c = 4.276 Å), and is 6.4 Å thick, with its lowest 50% of atoms held. In rev-vdW-DF2's tests of this slab with Cl, CO and an adatom, a finer k-mesh than the energies' moved an energy of adsorption by up to 0.01 eV (0.5%), a wider cell (where the site was the same) by 0.01 eV (0.6%), and more held layers by 0.07 eV (3.3%), where the percentages are of those energies' mean size.", "method": "Plane-wave PAW DFT in our DFT code. rev-vdW-DF2 made the structures and vibrations, from starts that learned potentials proposed, and r²SCAN+rVV10, optB88-vdW and RPBE are single points on those structures. optB88-vdW is close kin to rev-vdW-DF2, so their agreement shows little, and RPBE has no dispersion, so it binds large fragments too weakly. A star marks what is adsorbed. Each fragment is alone in its cell on a clean face, where a film that grows is crowded and rough. Energies are electronic, with no zero-point energy unless they say so. The slab is Ru64, with its lowest 32 atoms held, in a cell of 1.02 nm² by 25 Å, with a dipole correction. Its k-mesh is 2×2 shifted for structures and 3×3 shifted for energies, which are extrapolated from a Gaussian smearing of 0.2 eV. Each energy had a search for lower electronic states. rev-vdW-DF2's also tested for a magnet, and the other methods have spin only where it found one. Wavenumbers are with the slab held still, so by the reduced mass the stretch of a bond to one of its atoms is too low, by up to about half where that atom is much the lighter. Reactants and products are each at their lowest found, and apart, from runs that aren't among those timed here. Atoms count as bonded within 1.22 times the sum of their covalent radii plus 0.1 Å, and hollows of different stacking aren't told apart.", "search": "The learned potential PET-MAD began 18 scans and 40 guesses with the bonds half made, and refined the lowest, which it also tried at 24 other places. DFT tried 3 of the lowest paths, and a lower one may exist. Moves between sites and conformers are taken to be faster than the step. One calculator jumped between all these structures, which is the likely cause of any warning on its trajectory's energy.", "known_errors": ["Against 15 barriers of small molecules on Ru, Rh, Ir and NiAl, derived from measurements (three are those of functionals that match molecular beams, one of them RPBE), the mean absolute error was 0.41 eV (46% of the mean size) in rev-vdW-DF2, 0.50 (55%) in r²SCAN+rVV10, 0.35 (39%) in optB88-vdW and 0.16 (18%) in RPBE. On average rev-vdW-DF2 put the 7 from the gas 0.56 eV (77%) too low, the 5 splittings on the surface 0.29 eV (31%) too low and the 3 recombinations 0.28 eV (22%) too high. In rev-vdW-DF2, 29 differences between them of over 0.2 eV (0.87 on average) were 58% off, and 86% had the right sign. So rev-vdW-DF2 missed our pass mark (0.2 eV and 25%, with differences under 50% off and 85% right in sign). RPBE met it. Trends between faces are barely tested. No measured case had a halogen, a precursor or a large ligand, or was on Mo or a silicide.", "In all 26 whole reactions that were checked against tabulated enthalpies (of metal halides, carbonyls and RuO₄), all four methods put the way from the gaseous precursor to the film too far uphill, by a mean 1.6 to 1.9 eV a molecule (47% to 57% of the mean size). Their spread doesn't show this error, and how it's shared among the steps is unknown.", "A random 162 steps were searched again on PET-MAD alone, about three times as hard and from another seed. In rev-vdW-DF2 its top was over 0.1 eV lower (about 14% of a typical barrier) in 24, and that much higher in 11. Only 10 of the lower ones were converged saddles that lead to the products, and those were at most 0.5 eV lower.", "As a test of the program alone, VASP made r²SCAN+rVV10 single points on the same structures for 1099 steps of smaller fragments without spin. Its barriers differed from our DFT code's by a mean 0.004 eV (0.6% of their mean size), and by at most 0.03."], "outcome": "The top is a saddle that was converged on DFT's forces, with a negative curvature along its mode. DFT relaxations from its two sides gave the structures before and after it. Those could stop at 0.05 eV/Å, so either may be a shelf and no true minimum.", "top_above_the_reactants_eV": {"rev-vdW-DF2": 0.52, "r²SCAN+rVV10": 0.51, "optB88-vdW": 0.54, "RPBE": 0.91, "range": "0.40 eV, 65% of their mean size (0.03 eV without RPBE)"}, "reaction_energy_eV": {"rev-vdW-DF2": 0.07, "r²SCAN+rVV10": 0.07, "optB88-vdW": 0.13, "RPBE": 0.41, "range": "0.34 eV, 200% of their mean size (0.06 eV without RPBE)", "signs": "agree"}, "rates": {"about": "By transition-state theory, at kT/h over the highest in free energy of the top and the two sides, with no tunnelling, diffusion or count of equivalent paths. Where two fragments meet, a constant is per site, and is to be multiplied by both coverages. The adsorbate's atoms vibrate harmonically on a rigid slab, with imaginary modes and those under 50 cm⁻¹ raised to that, which understates the entropy of what is loosely bound.", "°C": [200, 300, 400], "forward": {"rev-vdW-DF2_zero_point_change_to_the_top_eV": -0.04, "rev-vdW-DF2_prefactor_over_the_top_at_300_°C_per_s": "1.0e+12", "log10_rate_constant_per_s": {"rev-vdW-DF2": [6.9, 7.8, 8.4], "r²SCAN+rVV10": [7.0, 7.9, 8.5], "optB88-vdW": [6.7, 7.6, 8.3], "RPBE": [2.7, 4.3, 5.5], "range": [4.3, 3.6, 3.0], "range_without_RPBE": [0.3, 0.3, 0.2]}}, "backward": {"rev-vdW-DF2_zero_point_change_to_the_top_eV": -0.02, "rev-vdW-DF2_prefactor_over_the_top_at_300_°C_per_s": "4.3e+12", "log10_rate_constant_per_s": {"rev-vdW-DF2": [8.1, 8.9, 9.5], "r²SCAN+rVV10": [8.2, 9.0, 9.5], "optB88-vdW": [8.5, 9.3, 9.8], "RPBE": [7.5, 8.5, 9.1], "range": [1.0, 0.8, 0.7], "range_without_RPBE": [0.4, 0.4, 0.3]}}}, "in_rev-vdW-DF2": {"apart": {"Ru(C2H5)*": "Ru to 3 Ru", "Ru*": "Ru to 3 Ru", "C2H5*": "C to 3 Ru; H to 1 Ru (×2)"}, "along_the_path": {"before": {"eV_against_the_top_on_the_structures_mesh": -0.35, "parting_Ru1–C2_Å": 2.05, "bonded": "Ru to 3 Ru"}, "top": {"eV_against_the_top_on_the_structures_mesh": 0.0, "parting_Ru1–C2_Å": 2.61, "bonded": "Ru to 3 Ru; C to 1 Ru"}, "after": {"eV_against_the_top_on_the_structures_mesh": -0.09, "parting_Ru1–C2_Å": 3.08, "bonded": "Ru to 3 Ru; C to 2 Ru; H to 1 Ru"}}, "at_the_top": {"bonds_to_the_slab_Å": {"Ru1–Ru(s)": [2.36, 2.36, 2.46], "C2–Ru(s)": [2.16]}, "own_bonds_Å": {"C2–H3": 1.13, "C2–H4": 1.13, "C2–C5": 1.52, "C5–H6": 1.1, "C5–H7": 1.12, "C5–H8": 1.11}, "bader_charge_e": -0.23, "bader_charges_e": {"Ru1": 0.03, "C2": -0.22, "H3": -0.01, "H4": -0.04, "C5": 0.01, "H6": 0.01, "H7": -0.03, "H8": 0.02}, "work_function_eV": {"clean": 5.3, "with_it": 4.46}, "d_band_centre_of_the_bonded_atoms_when_clean_eV": -1.46, "largest_move_of_a_slab_atom_Å": 0.19, "wavenumbers_cm-1": "123i 85 110 116 131 206 227 272 396 541 849 931 987 1137 1144 1329 1344 1377 1433 2595 2628 2661 2913 2994", "structure_Å": "Ru1 0.00 0.00 1.75; C2 -0.24 2.57 2.13; H3 -1.11 3.30 2.12; H4 -0.67 1.80 2.83; C5 0.96 3.24 2.77; H6 1.81 2.54 2.91; H7 1.36 4.10 2.17; H8 0.71 3.69 3.75; Ru(s) 1.48 -0.74 0.06; Ru(s) 0.02 1.83 0.11; Ru(s) -1.46 -0.74 0.05"}}, "run_times": ["a search for a fragment's poses with the learned potential PET-MAD (72 atoms): 236 s on 16 vCPUs (AMD EPYC).", "a search for a step's saddles with the learned potential PET-MAD (72 atoms): 796 s on 16 vCPUs (AMD EPYC).", "rev-vdW-DF2 search for a saddle and its ends in our DFT code, with the learned potential PET-MAD choosing the steps (72 atoms): 674 s on 16 vCPUs (AMD EPYC).", "rev-vdW-DF2 relaxation of a slab in our DFT code (64 atoms): 29 s on 16 vCPUs (AMD EPYC).", "rev-vdW-DF2 single point on a slab in our DFT code, with a search for lower electronic states, 3 runs (64 to 72 atoms): 18 to 319 s each on 16 vCPUs (AMD EPYC).", "r²SCAN+rVV10 single point on a slab in our DFT code, with a search for lower electronic states, 2 runs (64 to 72 atoms): 115 to 135 s each on 16 vCPUs (AMD EPYC).", "optB88-vdW single point on a slab in our DFT code, with a search for lower electronic states, 2 runs (64 to 72 atoms): 35 to 52 s each on 16 vCPUs (AMD EPYC).", "RPBE single point on a slab in our DFT code, with a search for lower electronic states, 2 runs (64 to 72 atoms): 31 to 42 s each on 16 vCPUs (AMD EPYC).", "rev-vdW-DF2 force constants of an adsorbate by finite differences in our DFT code, 2 runs (72 atoms): 294 to 312 s each on 16 vCPUs (AMD EPYC)."]}